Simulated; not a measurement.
{"formula": "CdSiAsP", "space_group": "Cc", "property": "doping limits", "method": {"name": "r²SCAN supercells of the charged native defects, at one k-point, corrected for their size, and set against HSE06's band edges", "program": "VASP 6.6.1, with our DFT code for the band edges and the permittivity, and pydefect 0.10.1 for the correction", "known_error": "Where two crystals' limits differed by 0.75 eV or more, the one with the lower value had reached the higher measured carrier density in 26 of 26 p-type pairs, mostly against three oxides, and 36 of 47 n-type ones, and in wide gaps the limits can be too hopeful by 0.7 eV or more."}, "notes": ["The limits are from vacancies of Cd, Si, As and P; interstitial Cd, Si, As and P; the antisites P on Cd, P on Si, As on Cd, As on Si, Cd on P, Cd on As, Si on Cd, Cd on Si, Si on P and Si on As. Net charges are in brackets, with any spin. With its electrons paired, each is taken at its usual charges, or, if it has none, at growing charges of both signs, up to one that is too great for it, and beyond 4 only as far as its ions' full charges lead. Unpaired electrons are tried where one of those states has a level for them. A listed state needn't be the defect's stable one anywhere in the gap, and at a high charge may include carriers that the host traps beside it. The supercell has 48 atoms, and its images lie 10.6 Å apart. There, at one mean-value k-point, away from Γ, VASP relaxed 121 defect structures with PBEsol, and then, with r²SCAN, each defect's best at each charge that it held. A relaxation stops, often at its first step in the second functional, once it is predicted to gain under 4 meV more in the first or 8 meV in the second, and that gain is counted. One that runs out of steps may have up to 50 meV left. The size correction (after Kumagai and Oba) uses a static permittivity of 12.5 to 13.2 by axis.", "A limit is the Fermi level at which the first of these native defects costs nothing, and says nothing of whether a dopant dissolves or is shallow.", "The remaining notes are on the crystal's structure and ground state.", "The gap in r²SCAN is typically 20 to 30% too narrow, by our tests."], "structure": {"cell": {"a": 8.217, "b": 8.213, "c": 6.694, "beta": 127.05}, "sites": [["Cd", "4a", 0, 0.1332, 0], ["Si", "4a", 0.0128, 0.38, 0.5], ["As", "4a", 0.1545, 0.1443, 0.7493], ["P", "4a", 0.1121, 0.3991, 0.251]], "relaxed_in": "r²SCAN", "starting_structure": "a calculated one from the Open Quantum Materials Database"}, "values": {"host_band_gap_eV": 1.82, "p_type_limit_above_valence_band_eV": -0.17, "n_type_limit_below_conduction_band_eV": 0.13, "growth_for_these_limits": "the best for each doping"}, "ground_state": {"method": "r²SCAN", "program": "our DFT code", "energy_above_hull_meV_per_atom": 3, "magnetic_order": "none"}, "notes_on_the_results": {"notes": ["Aligned by the mean electrostatic potential, HSE06's valence-band top lies 0.24 eV below r²SCAN's, and its conduction-band bottom 0.11 eV above r²SCAN's, whose gap is 1.46 eV with the supercell's settings. The chemical potentials are bounded by the crystal's competing phases, calculated in our DFT code with r²SCAN at 0 K. Any lower form of its own formula is ignored. These energies put the crystal 3 meV per atom above its competing phases of other formulas, which is within the functional's error, so it is taken as level with them, which narrows the chemical potentials' range or fixes them.", "p-type limit: −0.17 eV, counted from the valence-band top into the gap, and so inside the band. Only with the Fermi level there would Si on Cd (2+) cost nothing. By HSE06's edges that is too near the edge to tell whether p-type doping is hindered. This is with chemical potentials, counted from the elements at 0 K, of −0.23 eV for Cd, −0.37 eV for Si, −0.11 eV for As and −0.28 eV for P, in equilibrium with solid CdSiAs₂ from the Materials Project, solid CdSiP₂ from the Materials Project, solid Cd₃As₂ from the Materials Project and solid CdAs₂ from the Materials Project.", "In that growth, with the Fermi level at the valence-band top, the formation energies, in the order in which the donors would pin it, are 0.34 eV for Si on Cd (2+), 0.31 eV for P on Si (+), 0.34 eV for As on Si (+), 1.31 eV for As on Cd (3+), 1.14 eV for interstitial Cd (2+), 1.14 eV for As on Cd (2+, spin 1/2), 1.79 eV for P on Cd (3+), 1.89 eV for Cd on As (3+), 1.91 eV for Cd on P (3+), 1.92 eV for the P vacancy (3+), 2.64 eV for interstitial Si (4+), 2.05 eV for the As vacancy (3+), 2.46 eV for interstitial As (3+), 1.68 eV for Cd on As (2+, spin 1/2), 2.53 eV for interstitial Si (3+, spin 1/2), 1.69 eV for Cd on P (2+, spin 1/2), 2.56 eV for interstitial P (3+), 1.72 eV for P on Cd (2+, spin 1/2), 2.04 eV for interstitial As (2+, spin 1/2), 2.08 eV for the P vacancy (2+, spin 1/2), 2.09 eV for the As vacancy (2+, spin 1/2), 2.23 eV for interstitial P (2+, spin 1/2), 1.25 eV for Si on Cd (+, spin 1/2), 1.32 eV for As on Cd (+), 1.69 eV for Cd on P (+), 1.75 eV for Cd on As (+), 1.98 eV for P on Cd (+), 2.16 eV for interstitial As (+), 2.20 eV for the As vacancy (+), 2.28 eV for interstitial P (+), 2.29 eV for the P vacancy (+) and 2.40 eV for interstitial Cd (+, spin 1/2). Where a defect costs more at a greater charge, by these energies it never takes that charge with the Fermi level in the gap. Si on Cd (2+) has 2 P at 2.37 Å and 2 As at 2.46 Å, where Cd had 2 P at 2.57 Å and 2 As at 2.65 Å.", "n-type limit: 0.13 eV, counted from the conduction-band bottom into the gap. With the Fermi level there, the Cd vacancy (2−) and Cd on Si (2−) cost nothing. By HSE06's edges that is too near the edge to tell whether n-type doping is hindered. This is with chemical potentials, counted from the elements at 0 K, of −0.26 eV for Cd, 0.00 eV for Si, −0.28 eV for As and −0.45 eV for P, in equilibrium with elemental Si, solid CdSiAs₂ from the Materials Project and solid CdSiP₂ from the Materials Project.", "In that growth, with the Fermi level at the conduction-band bottom, the formation energies, in the order in which the acceptors would pin it, are −0.26 eV for the Cd vacancy (2−), −0.26 eV for Cd on Si (2−), 0.03 eV for Si on As (−), 0.07 eV for Si on P (−), 0.76 eV for the Si vacancy (4−), 1.12 eV for the Si vacancy (3−, spin 1/2), 1.61 eV for the P vacancy (3−), 2.26 eV for the As vacancy (4−, spin 1/2), 1.78 eV for the As vacancy (3−), 1.31 eV for the P vacancy (2−, spin 1/2), 1.44 eV for the As vacancy (2−, spin 1/2), 2.75 eV for Cd on As (3−), 2.00 eV for Cd on As (2−, spin 1/2), 2.27 eV for Cd on P (2−, spin 1/2), 1.17 eV for Cd on Si (−, spin 1/2), 1.35 eV for the Cd vacancy (−, spin 1/2), 1.35 eV for the P vacancy (−), 4.21 eV for interstitial P (3−), 4.67 eV for interstitial As (3−), 1.56 eV for the As vacancy (−), 1.87 eV for Cd on As (−), 3.93 eV for interstitial P (2−, spin 1/2), 1.97 eV for Cd on P (−), 2.62 eV for interstitial P (−) and 2.68 eV for interstitial As (−). Where a defect costs more at a greater charge, by these energies it never takes that charge with the Fermi level in the gap. Around the Cd vacancy (2−), its 2 nearest P (at first 2.57 Å away) move about 0.15 Å inwards, and its 2 nearest As (at first 2.65 Å away) move about 0.25 Å inwards.", "Cd on P (5+), Cd on P (4+), Cd on As (5+) and Cd on As (4+) are left out, since each doesn't hold that charge here, and takes electrons from the valence band or from distant atoms. Interstitial As (2−) and Cd on P (3−) are left out, since each doesn't hold that charge here, and gives electrons to the conduction band or to distant atoms. Whether a defect holds a charge was tested only in PBEsol or r²SCAN, so a state that is left out might be held with the Fermi level between r²SCAN's band edge and HSE06's. The p-type limit lies beyond r²SCAN's own band edge, so such a state could pin the Fermi level sooner. A hole or an electron in a wide orbital that is made of a band's own states is taken to move with that band's edge from r²SCAN to HSE06. The formation energies above include that change, which is 0.24 eV for the Cd vacancy (−, spin 1/2), 0.11 eV for Cd on P (2−, spin 1/2), 0.22 eV for Cd on As (3−) and 0.24 eV for Cd on Si (−, spin 1/2)."]}, "run_times": {"this_property": ["Our DFT code, r²SCAN single point (8 atoms, 60 k-points): 10 s on 4 vCPUs (AMD EPYC).", "Our DFT code, HSE06 single point with band energies (8 atoms, 80 k-points, bands at 4 k-points): 86 s on 16 vCPUs (AMD EPYC).", "Our DFT code, r²SCAN single point with band energies (8 atoms, 5×5×5 k-mesh, bands at 4 k-points): 13 s on 4 vCPUs (AMD EPYC).", "Our DFT code, r²SCAN DFPT Γ-point phonons, permittivity and Born charges with their ground state (8 atoms, 128 k-points, further k-points of its own for the field's response): 90 s on 16 vCPUs (AMD EPYC).", "pydefect, finite-size charge corrections, 179 runs: 2 to 5 s each on 4 vCPUs, summing to 7.0 min.", "Its runs, timed or not, include those on the perfect crystal, and any on an element, but not those behind its hull of competing phases."]}}